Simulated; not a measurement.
{"formula": "MgZnRhO4", "space_group": "Imma", "property": "band gap", "method": {"name": "HSE06, without phonons or spin–orbit coupling", "program": "dft", "known_error": "In our one test on a magnet of a 4d or 5d metal HSE06's gap was about 2 eV wider than the measured one, and in 44 magnetic insulators of 3d metals it missed by 0.7 eV on average."}, "notes": ["An atomic sphere holds only a third to three quarters of a 4d or 5d ion's spin.", "Coordinates of k are in the reciprocal axes of the conventional cell.", "The remaining notes are on the crystal's structure and ground state.", "Without a U, r²SCAN can turn an insulating oxide or halide with moments into a metal.", "r²SCAN can give a metal moments that are too large, or that the real one lacks, and can choose the wrong order."], "caution": "Some of these results are doubtful; see the notes after them.", "structure": {"cell": {"a": 5.886, "b": 6.082, "c": 8.403}, "sites": [["Mg", "4c", 0.25, 0.25, 0.25], ["Zn", "4e", 0, 0.25, 0.6413], ["Rh", "4a", 0, 0, 0], ["O", "8h", 0, 0.0172, 0.2339], ["O", "8i", 0.2278, 0.25, 0.0025]], "relaxed_in": "r²SCAN", "starting_structure": "a calculated one from the Alexandria database"}, "values": {"band_gap_eV": 1.57, "gap_type": "indirect", "valence_top_at": "zone-boundary point k = (0, 0, 1)", "conduction_bottom_at": "Γ", "least_direct_gap_eV": 1.89, "least_direct_gap_at": "Γ", "sizes_of_the_largest_moments_within_atomic_spheres_μB": {"Rh": 0.58}}, "ground_state": {"method": "r²SCAN", "program": "dft", "energy_above_hull_meV_per_atom": 15, "band_gap_eV": 0.0, "magnetic_order": "antiferromagnetic", "kind_of_order_is_decided_in_this_method": false}, "notes_on_the_results": {"notes": ["HSE06 can hold up moments and open a false gap in a compound of a 4d or 5d metal that is really a metal, as many ruthenates and molybdates are.", "The structure was relaxed as a metal's, since r²SCAN leaves it no gap.", "The remaining notes are on the crystal's structure and ground state.", "The magnetic order is undecided, since the lowest states are too close to rank with confidence.", "The ground state leaves out spin–orbit coupling, which is strong on Rh, and can change or remove the moments, and with them the order and any gap."]}, "run_times": {"this_property": ["HSE06 single point with band energies, 2 runs (14 atoms, 5×5×5 k-mesh, spin-polarised): 68 s (bands at 4 k-points) and 2.7 min (bands at 7 k-points) on 16 vCPUs (AMD EPYC)."]}}